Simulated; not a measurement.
{"formula": "Sc4MgHf2", "space_group": "R-3m", "property": "electric field gradients and quadrupole couplings", "method": {"name": "r²SCAN", "program": "dft", "known_error": "In our tests on 74 crystals, none a known magnet or with a U, 83 quadrupole couplings lay typically 10% from the measured ones, but small ones can be far off, and in four salts with nearly degenerate d orbitals Fe's Mössbauer splittings were mostly 1.6 to 3 times too large."}, "notes": ["The gradients are for atoms at rest. Vzz is the tensor's principal value of largest size. A coupling is the size of eQVzz/h, for the isotope's tabulated quadrupole moment Q (Stone, IAEA, INDC(NDS)-0833, 2021). A site's number counts its element's sites in the structure's order.", "Spin–orbit coupling is left out, which can move the gradients at and beside Hf. In our tests it moved some heavy elements' by next to nothing, and Bi's in Bi₂Se₃ by over half.", "The gradients are those of the magnetic state, whose order, uneven filling of the orbitals or slight distortion can give a site a gradient or an asymmetry that the structure's symmetry forbids. Where it makes a site's atoms differ, the largest is given. An NQR line leaves out the hyperfine field of that order, which would split it.", "The remaining notes are on the crystal's structure and ground state.", "r²SCAN can give a metal moments that are too large, or that the real one lacks, and can choose the wrong order."], "caution": "Some of these results are doubtful; see the notes after them.", "structure": {"cell": {"a": 3.242, "c": 54.966}, "sites": [["Sc", "6c", 0, 0, 0.0971], ["Sc", "6c", 0, 0, 0.382], ["Mg", "3a", 0, 0, 0], ["Hf", "6c", 0, 0, 0.1888]], "relaxed_in": "r²SCAN", "starting_structure": "a calculated one from the Alexandria database"}, "values": {"sites": {"Sc1": {"Vzz_1e21_V_per_m2": -0.22, "asymmetry": 0.0, "Vzz_axis": "along c", "isotope": "45Sc", "quadrupole_coupling_size_MHz": 1.17, "highest_NQR_line_MHz": 0.251}, "Sc2": {"Vzz_1e21_V_per_m2": 0.11, "asymmetry": 0.0, "Vzz_axis": "along c", "isotope": "45Sc", "quadrupole_coupling_size_MHz": 0.61, "highest_NQR_line_MHz": 0.131}, "Mg": {"Vzz_1e21_V_per_m2": -1.37, "asymmetry": 0.0, "isotope": "25Mg", "quadrupole_coupling_size_MHz": 6.57, "highest_NQR_line_MHz": 1.97}, "Hf": {"Vzz_1e21_V_per_m2": 16.6, "asymmetry": 0.0, "isotope": "177Hf", "quadrupole_coupling_size_MHz": 1355, "highest_NQR_line_MHz": 290}}}, "ground_state": {"method": "r²SCAN", "program": "dft", "energy_above_hull_meV_per_atom": 43, "magnetic_order": "antiferromagnetic", "kind_of_order_is_decided_in_this_method": false}, "notes_on_the_results": {"notes": ["At Mg and Hf, a coarser mesh of k-points may change the gradient by up to a quarter, or by 0.04 × 10²¹ V/m² where it is small.", "The remaining notes are on the crystal's structure and ground state.", "The magnetic order is undecided, since the lowest states are too close to rank with confidence."]}, "run_times": {"this_property": ["r²SCAN single point with electric field gradients, 2 runs (14 atoms, spin-polarised): 1.7 min (784 k-points) and 1.8 min (289 k-points) on 16 vCPUs (AMD EPYC)."]}}